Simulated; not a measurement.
{"material": "amorphous Ta₅₄Ti₃₆Hf₁₀ oxide", "nominal_atomic_percent": {"Hf": 3.06, "O": 69.42, "Ta": 16.51, "Ti": 11.01}, "how_its_cells_were_made": "The learned potential PET-MAD-S 1.6 cooled 6 melts of about 99 atoms (starting temperature 3700 to 4300 K) at 81 to 95 K/ps, with its pressure corrected to DFT's, to 45% of their starting temperature, and then to 300 K in a few ps. VASP, in r²SCAN+rVV10 without spin, then relaxed each glass's atoms and volume at 0 K. Springs kept the hot anions from pairing. So fast a quench leaves more disorder than a real glass has, and the composition may really crystallise or unmix.", "cell": "Number 3 of 6. One cell's values scatter about the glass's.", "atoms_in_the_cell": {"Hf": 3, "O": 68, "Ta": 16, "Ti": 11}, "structure": {"method": "A learned potential's quench, last relaxed in r²SCAN+rVV10 by our DFT code.", "cubic_cell_side_angstrom": 10.636, "positions_angstrom": {"Hf": [[7.6, 7.98, 6.24], [10.17, 4.77, 4.81], [4.42, 6.08, 4.66]], "O": [[1.37, 0.28, 3.87], [8.48, 3.87, 4.0], [9.49, 4.7, 6.83], [9.1, 3.51, 0.12], [2.11, 9.43, 6.54], [8.56, 6.66, 2.37], [8.97, 7.39, 7.65], [8.13, 8.7, 4.3], [5.78, 7.92, 4.9], [7.35, 5.65, 9.77], [4.77, 2.89, 7.13], [3.06, 5.41, 3.04], [8.93, 7.42, 0.08], [8.9, 9.43, 9.55], [10.53, 0.95, 7.06], [6.88, 0.25, 4.05], [9.93, 5.76, 9.19], [2.45, 5.64, 0.72], [9.57, 1.14, 3.6], [6.4, 8.65, 1.96], [4.19, 9.85, 3.5], [2.87, 7.43, 4.8], [0.1, 3.38, 8.55], [6.76, 6.38, 7.38], [2.34, 4.67, 8.33], [1.03, 7.12, 7.89], [8.1, 9.82, 6.83], [8.74, 6.36, 4.8], [5.45, 5.99, 2.83], [3.7, 7.76, 8.99], [0.62, 8.93, 2.72], [10.48, 5.32, 1.13], [1.0, 7.79, 10.32], [7.63, 3.61, 8.01], [3.72, 0.57, 1.33], [9.01, 9.34, 1.98], [0.79, 3.56, 3.44], [5.8, 8.65, 7.5], [7.32, 4.72, 1.73], [7.17, 0.13, 0.29], [4.11, 2.32, 9.58], [0.06, 2.97, 5.71], [5.15, 4.81, 8.72], [1.33, 3.15, 0.7], [10.6, 8.18, 5.18], [8.21, 1.94, 5.99], [2.29, 1.56, 6.32], [9.05, 1.53, 8.91], [1.07, 5.62, 5.97], [5.93, 2.63, 4.4], [3.94, 3.43, 1.34], [6.41, 8.13, 9.91], [6.49, 2.88, 10.41], [6.27, 1.03, 8.36], [4.7, 6.34, 0.1], [3.05, 8.5, 1.41], [6.31, 5.29, 5.0], [0.37, 6.16, 3.42], [3.03, 2.22, 3.96], [0.29, 9.58, 8.35], [4.85, 0.48, 5.88], [9.68, 1.11, 0.77], [3.74, 4.28, 5.44], [7.46, 2.1, 2.21], [1.33, 0.42, 1.37], [3.5, 10.58, 8.4], [1.51, 1.3, 9.48], [4.25, 6.33, 6.89]], "Ta": [[7.65, 8.97, 0.44], [9.63, 7.9, 3.43], [0.61, 5.19, 7.84], [5.43, 6.85, 8.85], [4.39, 2.34, 5.29], [2.57, 10.05, 2.46], [2.76, 7.37, 10.6], [8.62, 5.48, 0.65], [10.59, 2.37, 10.22], [7.86, 1.91, 4.08], [3.06, 2.04, 0.34], [1.66, 0.27, 7.69], [1.53, 7.71, 6.03], [1.29, 4.94, 2.24], [5.16, 10.42, 7.58], [6.01, 9.31, 3.63]], "Ti": [[3.89, 4.62, 7.35], [7.79, 1.87, 0.52], [1.35, 1.92, 4.68], [8.16, 5.46, 8.13], [9.24, 10.49, 8.04], [10.35, 0.05, 2.3], [7.35, 5.42, 3.58], [4.33, 5.21, 1.56], [9.35, 2.66, 7.17], [5.96, 2.91, 8.73], [10.08, 7.87, 9.18]]}}, "density": {"method": "The volume that VASP's r²SCAN+rVV10 gave after the learned potential's quench.", "known_error": "It was 4% from the measured density (root mean square) in 45 oxide glasses and dense films.", "g_per_cm3": 6.96}, "thermal_conductivity": {"method": "Calculated by the harmonic theory of Allen and Feldman, in r²SCAN+rVV10 without spin, by our plane-wave PAW DFT code. That relaxed the cell's atoms again at its volume, to 0.003 eV/Å, and found its force constants by perturbation theory, at 500 eV and Γ. They were interpolated to 4×4×4 wavevectors, with the long-ranged forces of the Born charges. A mode's diffusivity sums its couplings to the others by the heat flux, and we gave that sum's delta function a Gaussian's standard deviation of 1.2 meV, which is four spacings of the lower half of the modes. The modes have Bose–Einstein statistics, and the structure is frozen at every temperature. Anharmonicity, the long free paths of sound waves, any electrons' heat and a film's interfaces are left out.", "known_error": "It usually reads low, and it failed its check on films. For about 55 bulk oxide glasses at room temperature, it gave a median 0.8 of the measured value, and 0.65 to 1.1 for eight in ten. About a quarter of those were measured as diffusivities, which we multiplied by our own heat capacities. For 19 oxide and nitride films the median was 0.8 too, but that range was 0.5 to 1.6, and it predicted the changes between one laboratory's films no better than assuming none. In–Zn and In–Ga–Zn oxides read 0.45 to 0.75, and no oxide of Hf or Zr could be checked. Other temperatures are nearly unchecked, and the cold values can be much lower still, as Si₃N₄'s was at 100 K.", "at_300_k_w_per_m_k": 0.822, "along_x_y_and_z_at_300_k_w_per_m_k": [0.797, 0.843, 0.826], "by_temperature_w_per_m_k": {"100 K": 0.383, "150 K": 0.545, "200 K": 0.667, "250 K": 0.756, "300 K": 0.822, "400 K": 0.906, "500 K": 0.954, "600 K": 0.983}}, "dielectric_response": {"method": "Perturbation theory in r²SCAN+rVV10 by our DFT code, on a shifted 2×2×2 mesh, with the ions' part from the harmonic modes at Γ. One soft mode can dominate that part in a cell.", "known_error": "These weren't themselves checked against measurements. In 356 oxide cells both constants were a median 2% above those of a method in VASP, whose static constant erred by about 25% against measured oxides. That one was 1.6 to 1.8 times too high for five of nine films with much La or Zr, and only 0.4 to 0.6 of the four highest measured constants, those of Nb₂O₅, SrTa₂O₆, LaLuO₃ and a bismuth borate.", "electronic_dielectric_constant": 4.98, "static_dielectric_constant": 24.8, "mean_born_charges_e": {"Hf": 5.4, "O": -2.56, "Ta": 6.41, "Ti": 5.01}}, "run_times": ["r²SCAN+rVV10 relaxation, perturbation theory with a field and Allen–Feldman sums in our DFT code (98 atoms): 631 s on 16 vCPUs (AMD EPYC)."]}